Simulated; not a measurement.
{"formula": "Hf3Ni12Sn", "space_group": "P4/mmm", "property": "electric field gradients and quadrupole couplings", "method": {"name": "r²SCAN", "program": "our DFT code", "known_error": "In our tests on 74 crystals, 83 quadrupole couplings of various elements lay typically 10% from the measured ones, and within 25% four times in five, though small ones can be far off."}, "notes": ["The gradients are for atoms at rest. Vzz is the tensor's principal value of largest size. A coupling is the size of eQVzz/h, for the isotope's tabulated quadrupole moment Q (Stone, IAEA, INDC(NDS)-0833, 2021). A site's number counts its element's sites in the structure's order.", "Spin–orbit coupling is left out, which can move the gradients at and beside Hf and Sn. In our tests it moved some heavy elements' by next to nothing, and Bi's in Bi₂Se₃ by over half."], "caution": "Some of these results are doubtful; see the notes after them.", "values": {"sites": {"Hf1": {"Vzz_1e21_V_per_m2": -1.08, "asymmetry": 0.0, "Vzz_axis": "along c", "isotope": "177Hf", "quadrupole_coupling_size_MHz": 87.7, "highest_NQR_line_MHz": 18.8}, "Hf2": {"Vzz_1e21_V_per_m2": 2.2, "asymmetry": 0.0, "Vzz_axis": "along c", "isotope": "177Hf", "quadrupole_coupling_size_MHz": 180, "highest_NQR_line_MHz": 38.5}, "Ni1": {"Vzz_1e21_V_per_m2": -3.91, "asymmetry": 0.0, "isotope": "61Ni", "quadrupole_coupling_size_MHz": 15.3, "highest_NQR_line_MHz": 7.67}, "Ni2": {"Vzz_1e21_V_per_m2": -3.14, "asymmetry": 0.0, "isotope": "61Ni", "quadrupole_coupling_size_MHz": 12.3, "highest_NQR_line_MHz": 6.14}, "Ni3": {"Vzz_1e21_V_per_m2": -4.01, "asymmetry": 0.0, "isotope": "61Ni", "quadrupole_coupling_size_MHz": 15.7, "highest_NQR_line_MHz": 7.86}, "Ni4": {"Vzz_1e21_V_per_m2": -3.69, "asymmetry": 0.08, "isotope": "61Ni", "quadrupole_coupling_size_MHz": 14.5, "highest_NQR_line_MHz": 7.24}, "Ni5": {"Vzz_1e21_V_per_m2": -3.87, "asymmetry": 0.27, "isotope": "61Ni", "quadrupole_coupling_size_MHz": 15.1, "highest_NQR_line_MHz": 7.66}, "Sn": {"Vzz_1e21_V_per_m2": 1.66, "asymmetry": 0.0}}}, "structure": {"cell": {"a": 3.693, "c": 14.744}, "sites": [["Hf", "1a", 0, 0, 0], ["Hf", "2g", 0, 0, 0.2508], ["Ni", "1c", 0.5, 0.5, 0], ["Ni", "1d", 0.5, 0.5, 0.5], ["Ni", "2h", 0.5, 0.5, 0.2507], ["Ni", "4i", 0, 0.5, 0.1249], ["Ni", "4i", 0, 0.5, 0.3746], ["Sn", "1b", 0, 0, 0.5]], "relaxed_in": "r²SCAN", "starting_structure": "a calculated one from the Alexandria database"}, "ground_state": {"method": "r²SCAN", "program": "our DFT code", "energy_above_hull_meV_per_atom": 12, "magnetic_order": "none"}, "notes_on_the_results": {"notes": ["At Hf1, a coarser mesh of k-points changes the gradient by 5%.", "The gradient at Ni1, Ni2, Ni3, Ni4 and Ni5 is less sure than the known error says. In our repeats of gradients over 0.3 × 10²¹ V/m² that passed our other checks, our DFT code's and VASP's sizes differed by over a quarter at 17 of 48 sites of Ni and 12 of 44 of Ir, against 4% of all others.", "At Ni1, Ni2, Ni3, Ni4, Ni5 and Sn, a coarser mesh of k-points may change the gradient by up to a quarter, or by 0.04 × 10²¹ V/m² where it is small."]}, "run_times": {"this_property": ["Our DFT code, r²SCAN single point with electric field gradients (16 atoms, 864 k-points): 17 s on 16 vCPUs (AMD EPYC).", "Our DFT code, r²SCAN single point with electric field gradients (16 atoms, 484 k-points): 2.0 min on 4 vCPUs (Intel Xeon).", "Together these used 13 vCPU-minutes."]}}